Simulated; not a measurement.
{"formula": "Sr3CaIr8", "space_group": "R3m", "property": "plasma frequency and Fermi velocity", "method": {"name": "r²SCAN", "program": "The DFT code and BoltzTraP2 26.3.1", "known_error": "In our tests on 28 metals, its plasma frequencies missed the measured ones by 13% in the median and were mostly too high, most of all in the magnets Fe and FeSn, at 1.7 and 2.6 times the measured."}, "notes": ["The sums over the Fermi surface are at 300 K, without spin–orbit coupling. The plasma frequency is Drude's, unscreened. All electrons are taken to have one mean free path λ, which isn't calculated. Correlations that make electrons heavier are left out.", "These are the figures of the magnetic order that is given, and can change much with that order."], "caution": "Some of these results are doubtful; see the notes after them.", "values": {"plasma_frequency_eV": 3.33, "rms_fermi_velocity_1e5_m_per_s": 3.54, "resistivity_times_mean_free_path_1e-16_ohm_m2": 18.2, "lowest_plasma_frequency_eV": 3.02, "highest_plasma_frequency_eV": 3.48, "resistivity_times_mean_free_path_along_best_axis_1e-16_ohm_m2": 17.0, "resistivity_times_mean_free_path_along_worst_axis_1e-16_ohm_m2": 21.0, "spin_polarisation_of_current_percent": 24}, "structure": {"cell": {"a": 5.417, "c": 26.524}, "sites": [["Sr", "3a", 0, 0, 0], ["Sr", "3a", 0, 0, 0.1253], ["Sr", "3a", 0, 0, 0.5001], ["Ca", "3a", 0, 0, 0.6247], ["Ir", "3a", 0, 0, 0.3123], ["Ir", "3a", 0, 0, 0.8125], ["Ir", "9b", 0.1655, 0.8345, 0.8972], ["Ir", "9b", 0.1681, 0.8319, 0.3945]], "relaxed_in": "r²SCAN", "starting_structure": "a calculated one from the Alexandria database"}, "ground_state": {"method": "r²SCAN", "program": "dft", "energy_above_hull_meV_per_atom": 50, "magnetic_order": "ferromagnetic", "kind_of_order_is_decided_in_this_method": false}, "notes_on_the_results": {"notes": ["The plasma frequency is 3.48 eV in the ab plane and 3.02 along c, with a root mean square of 3.33.", "The resistivity times λ is 17.0 × 10⁻¹⁶ Ω m² in the ab plane and 21.0 along c, with a harmonic mean of 18.2.", "The mean plasma frequency is 2.62 eV for the majority spin and 2.05 eV for the minority spin, which add in squares. In these sums the two spins have 0.34 and 0.30 states per eV and atom, with root-mean-square velocities of 3.83 and 3.19 × 10⁵ m/s. With one relaxation time, the current's spin polarisation is 24%, in favour of the majority spin.", "A check of the slopes at some points suggests that the interpolation makes the plasma frequency about 4% too low.", "The remaining notes are on the crystal's structure and ground state.", "The crystal's relaxation began in space group Cm with 12 atoms in the primitive cell, and ended within 0.03 Å of the higher symmetry of space group R3m.", "The magnetic order is undecided, since the lowest states are too close to rank with confidence. DFT often gives a metal weak moments that the real one lacks, so this one's may not be real.", "Spin–orbit coupling takes the ground state's density of states at the Fermi level from 0.64 to 0.95 per eV per atom. So large a change may come from a sharp peak, and is then unreliable.", "Spin–orbit coupling takes the ground state's largest spin moment from 0.25 to 0.08 μB."]}, "run_times": {"this_property": ["r²SCAN single point with band energies, 56 runs (12 atoms, 405 k-points, spin-polarised): from 55 s (bands at 498 k-points) to 2.9 min (bands at 460 k-points) on 16 vCPUs, summing to 86 min.", "BoltzTraP2, band interpolation and Boltzmann transport, 4 runs (12 atoms): from 8 s (24 bands, 104 irreducible k-points) to 23 s (24 bands, 1,814 irreducible k-points) on 4 vCPUs (AMD EPYC), summing to 49 s.", "BoltzTraP2, band interpolation and Boltzmann transport, 2 runs (12 atoms, 24 bands): 76 s (5,067 irreducible k-points) and 16 min (15,951 irreducible k-points) on 32 vCPUs.", "Together these used 32 vCPU-hours."]}}